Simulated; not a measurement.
{"formula": "CeMg2Si2", "space_group": "P4/mmm", "property": "magnetic moments under pressure", "method": {"name": "r²SCAN, from cells of slightly less and more volume with the shape and atoms relaxed, at 0 K", "program": "dft", "known_error": "In our tests of r²SCAN on three strongly magnetic metals, the net moment's fall with pressure was within 12% of the measured one in two of them, but three times too small in YFe₂, and in 29 crystals whose d ln m/d ln V was 1 or more, another meta-GGA found no magnetic order in half, and typically differed by a factor of two in the rest."}, "notes": ["The remaining notes are on the crystal's structure and ground state.", "r²SCAN leaves the 4f electron of trivalent Ce at the Fermi level, which can make an insulator a metal. A partly filled 4f shell has several states in r²SCAN, and a calculation can end in one that is up to 0.1 eV per atom above the lowest.", "r²SCAN can give a metal moments that are too large, or that the real one lacks, and can choose the wrong order."], "caution": "Some of these results are doubtful; see the notes after them.", "structure": {"cell": {"a": 4.237, "c": 5.83}, "sites": [["Ce", "1a", 0, 0, 0], ["Mg", "2e", 0, 0.5, 0.5], ["Si", "2h", 0.5, 0.5, 0.197]], "relaxed_in": "r²SCAN", "starting_structure": "a calculated one from the Materials Project"}, "values": {"log_moment_slope_with_log_volume": 1.11, "hydrostatic_bulk_modulus_GPa": 67.1}, "ground_state": {"method": "r²SCAN", "program": "dft", "energy_above_hull_meV_per_atom": 0, "magnetic_order": "antiferromagnetic"}, "notes_on_the_results": {"notes": ["With 2% less and more volume (steps of 0.02 in ln V), and the shape and atoms relaxed, in the same magnetic order, the pressure changes by +1.40 and −1.29 GPa, which is a bulk modulus of 67.1 GPa. Each 1% of volume changes a by 0.35% and c by 0.29%.", "The integral of the spin density's size, which is 0.27 μB per atom, changes by −2.29% when squeezed and by +2.14% when stretched, so d ln m/d ln V is 1.11.", "Its elastic constants didn't settle whether the structure is mechanically stable, and these results are for it with its symmetry kept."]}, "run_times": {"this_property": ["r²SCAN relaxation in a fixed cell, 6 runs (10 atoms, 432 k-points, spin-polarised): from 31 s (1 step) to 68 s (3 steps) on 16 vCPUs (AMD EPYC), summing to 5.2 min."]}}